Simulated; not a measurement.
{"conductor": "HfN (rock salt)", "space_group": "Fm-3m (225)", "shape": "a free-standing (100) film", "atoms_in_the_bare_cut's_repeat": "Hf5N5", "nominal_thickness_nm_at_r²SCAN's_lattice": 1.13, "series": ["The (100) films of HfN (rock salt)", "Conductors' bare films of about 1.15 nm in thickness"], "about": "The ballistic conductance counts the channels that are open along the current, with the atoms at rest. It's the most that this perfect periodic structure could pass, with ideal contacts, and isn't a resistivity: a real line conducts far less once it's longer than a mean free path, and roughness can scatter its surface's states most.", "method": "Plane-wave PAW DFT in VASP, in r²SCAN, PBEsol, RPBE and PBEsol+SOC, at 450 eV, with the datasets N and Hf_pv, about 15 Å of vacuum and no dipole correction. The structure is r²SCAN's, and in PBEsol and RPBE it's scaled evenly to that method's own bulk volume, without being relaxed again. PBEsol+SOC adds spin–orbit coupling to PBEsol's converged potential, without further self-consistency. The self-consistent run, which gives the work function, has a Gaussian smearing of 0.06 eV, and k-points that span 60 Å or more. In its fixed potential we took the bands and their slopes at 864 k-points in r²SCAN, on a mesh that is 3 times as fine near the Fermi level. Our own script then continued each level linearly across its cell of that mesh, found the chemical potential at 300 K, and averaged the number of open channels over the electrons' energies. The bulk's values are calculated likewise, along the same direction. The nominal thickness is that of a layer that holds the conductor's atoms at the bulk's mean volume for an atom. The excess energy is at 0 K, over as much of the bulk crystal as its atoms make. 1 fΩ m² is 10⁻¹⁵ Ω m², and one quantum is 77.5 µS.", "structure_found_by": "It's a flat cut through the crystal. It keeps r²SCAN's bulk lattice along its plane, in the shortest repeat. PBEsol relaxed all its atoms, both as cut and from a shaken start with no symmetry. The shaken one ended no lower, to within 5 meV, so r²SCAN then relaxed the other. Longer repeats and other packings weren't searched, so it needn't be the lowest form, and a real film might reconstruct or break up. r²SCAN's relaxation has 0.1 eV of smearing, and k-points that span 40 Å or more. With those it also tried a start with parallel moments and one with mixed signs. No moment of 0.1 μB stayed that lowers the cell by 3 meV, so the final runs start with no spin.", "tests": "Our sums gave free electrons' exact conductance within 1% in one, two and three dimensions, but they can miscount at a node or a small gap, usually upwards, unless the mesh there is very fine. Several metals' bulk conductances are within about 1% of those that a second code, our DFT code, gave by another method, and CoSi's and CuAl2's within 3%. A finer mesh moved most tested bulks' by at most about 1%. In seven films, of Cu, Ru, Mo, NiAl, MoP, CoSi and NbAs, a cutoff of 600 eV, 5 Å more vacuum, denser k-points or a finer mesh for the bands moved r²SCAN's conductance by at most 1.1%, its excess energy by 0.4% and its work function by 0.03 eV (0.7%). ", "lab_check": "The conductance hasn't been checked against measurements. The work functions missed our check, on 24 clean faces of ten elements, in films of 1.5 nm or more, against Derry, Kern and Worth's recommended values (as arXiv:1902.07811 quotes them). On average r²SCAN's were 0.28 eV (5.9%) off, PBEsol's 0.20 eV (4.2%) and RPBE's 0.41 eV (8.7%), mostly too low, where our mark was 5%. Their changes between faces were 38 to 43% off, against a mark of 35%, though about 89% had the right sign.", "results": {"r²SCAN": {"ballistic_conductance_along": {"[011]": {"in_quanta_of_2e2_over_h_per_nm_of_width": 13.8, "per_area_of_the_cross_section_per_fOhm_m2": 0.949, "the_bulk's_per_fOhm_m2": 1.15, "over_the_bulk's": 0.822, "quanta_with_the_chemical_potential_shifted_by_eV": {"-0.2": 13.8, "-0.1": 13.7, "+0.1": 13.8, "+0.2": 14.1}, "conductivity_over_the_bulk's_if_all_states_had_one_lifetime": 0.691}, "[001]": {"in_quanta_of_2e2_over_h_per_nm_of_width": 12.9, "per_area_of_the_cross_section_per_fOhm_m2": 0.888, "the_bulk's_per_fOhm_m2": 1.07, "over_the_bulk's": 0.829, "quanta_with_the_chemical_potential_shifted_by_eV": {"-0.2": 13.0, "-0.1": 12.9, "+0.1": 12.9, "+0.2": 13.2}, "conductivity_over_the_bulk's_if_all_states_had_one_lifetime": 0.691}}, "density_of_states_at_the_chemical_potential_per_eV_and_atom_of_the_conductor": 0.297, "the_bulk's_density_of_states": 0.293, "work_function_eV": 2.12, "excess_energy_eV_per_atom": 0.211, "excess_energy_per_nominal_surface_J_m2": 1.67}, "PBEsol": {"lengths_scaled_by": 0.9955, "ballistic_conductance_along": {"[011]": {"in_quanta_of_2e2_over_h_per_nm_of_width": 14.1, "per_area_of_the_cross_section_per_fOhm_m2": 0.971, "the_bulk's_per_fOhm_m2": 1.17, "over_the_bulk's": 0.83, "quanta_with_the_chemical_potential_shifted_by_eV": {"-0.2": 14.3, "-0.1": 14.6, "+0.1": 14.2, "+0.2": 14.5}, "conductivity_over_the_bulk's_if_all_states_had_one_lifetime": 0.711}, "[001]": {"in_quanta_of_2e2_over_h_per_nm_of_width": 13.2, "per_area_of_the_cross_section_per_fOhm_m2": 0.91, "the_bulk's_per_fOhm_m2": 1.08, "over_the_bulk's": 0.844, "quanta_with_the_chemical_potential_shifted_by_eV": {"-0.2": 13.4, "-0.1": 13.6, "+0.1": 13.2, "+0.2": 13.5}, "conductivity_over_the_bulk's_if_all_states_had_one_lifetime": 0.711}}, "density_of_states_at_the_chemical_potential_per_eV_and_atom_of_the_conductor": 0.3, "the_bulk's_density_of_states": 0.297, "work_function_eV": 2.36, "excess_energy_eV_per_atom": 0.216, "excess_energy_per_nominal_surface_J_m2": 1.72}, "RPBE": {"lengths_scaled_by": 1.0108, "ballistic_conductance_along": {"[011]": {"in_quanta_of_2e2_over_h_per_nm_of_width": 13.8, "per_area_of_the_cross_section_per_fOhm_m2": 0.939, "the_bulk's_per_fOhm_m2": 1.13, "over_the_bulk's": 0.83, "quanta_with_the_chemical_potential_shifted_by_eV": {"-0.2": 13.7, "-0.1": 14.0, "+0.1": 14.0, "+0.2": 14.4}, "conductivity_over_the_bulk's_if_all_states_had_one_lifetime": 0.707}, "[001]": {"in_quanta_of_2e2_over_h_per_nm_of_width": 12.9, "per_area_of_the_cross_section_per_fOhm_m2": 0.876, "the_bulk's_per_fOhm_m2": 1.04, "over_the_bulk's": 0.841, "quanta_with_the_chemical_potential_shifted_by_eV": {"-0.2": 12.8, "-0.1": 13.2, "+0.1": 13.0, "+0.2": 13.4}, "conductivity_over_the_bulk's_if_all_states_had_one_lifetime": 0.707}}, "density_of_states_at_the_chemical_potential_per_eV_and_atom_of_the_conductor": 0.319, "the_bulk's_density_of_states": 0.315, "work_function_eV": 2.11, "excess_energy_eV_per_atom": 0.164, "excess_energy_per_nominal_surface_J_m2": 1.27}, "PBEsol+SOC": {"lengths_scaled_by": 0.9955, "ballistic_conductance_along": {"[011]": {"in_quanta_of_2e2_over_h_per_nm_of_width": 13.6, "per_area_of_the_cross_section_per_fOhm_m2": 0.939, "the_bulk's_per_fOhm_m2": 1.15, "over_the_bulk's": 0.819, "quanta_with_the_chemical_potential_shifted_by_eV": {"-0.2": 14.1, "-0.1": 14.1, "+0.1": 13.7, "+0.2": 14.2}, "conductivity_over_the_bulk's_if_all_states_had_one_lifetime": 0.715}, "[001]": {"in_quanta_of_2e2_over_h_per_nm_of_width": 12.8, "per_area_of_the_cross_section_per_fOhm_m2": 0.886, "the_bulk's_per_fOhm_m2": 1.05, "over_the_bulk's": 0.844, "quanta_with_the_chemical_potential_shifted_by_eV": {"-0.2": 13.2, "-0.1": 13.2, "+0.1": 12.8, "+0.2": 13.2}, "conductivity_over_the_bulk's_if_all_states_had_one_lifetime": 0.715}}, "density_of_states_at_the_chemical_potential_per_eV_and_atom_of_the_conductor": 0.266, "the_bulk's_density_of_states": 0.295}}, "agreement_on_the_conductance_per_area": {"[011]": {"range_across_methods_as_percent_of_their_mean": 3, "it_is": "below the bulk's in every method"}, "[001]": {"range_across_methods_as_percent_of_their_mean": 4, "it_is": "below the bulk's in every method"}}, "inside_the_film": {"about": "In r²SCAN. The shares of the conductance along [011] weigh each state by its projections on the atoms' spheres, which favour d orbitals.", "layers": 5, "spacings_of_the_top_layers_in_the_bulk_and_here_A": [[2.253, 2.246], [2.253, 2.253], [2.253, 2.253]], "percent_of_the_conductance_by_layer_from_the_top": [["HfN", 19.9], ["HfN", 21.3], ["HfN", 17.7], ["HfN", 21.3], ["HfN", 19.9]]}, "structure_in_r²SCAN": {"repeat_A": [[3.1866, 0.0, 0.0], [0.0, 3.1866, 0.0]], "currents'_directions": {"[011]": [1.0, 0.0, 0.0], "[001]": [0.707, 0.707, 0.0]}, "atoms_A": [["N", 1.593, 1.593, 7.397], ["Hf", 0.0, 0.0, 7.606], ["N", 0.0, 0.0, 9.764], ["Hf", 1.593, 1.593, 9.73], ["N", 1.593, 1.593, 12.0], ["Hf", 0.0, 0.0, 12.0], ["N", 0.0, 0.0, 14.236], ["Hf", 1.593, 1.593, 14.27], ["N", 1.593, 1.593, 16.603], ["Hf", 0.0, 0.0, 16.394]]}, "run_times": ["r²SCAN relaxation of a bulk crystal, in VASP, 2 runs (2 atoms): 39 to 47 s each on 16 vCPUs (AMD EPYC, Intel Xeon).", "r²SCAN bands of a bulk crystal, in VASP (2 atoms): 215 s on 16 vCPUs (AMD EPYC).", "PBEsol relaxation of a bulk crystal, in VASP, 2 runs (2 atoms): 14 to 15 s each on 16 vCPUs (AMD EPYC, Intel Xeon).", "PBEsol bands of a bulk crystal, in VASP (2 atoms): 119 s on 16 vCPUs (AMD EPYC).", "RPBE relaxation of a bulk crystal, in VASP, 2 runs (2 atoms): 7 to 13 s each on 16 vCPUs (AMD EPYC).", "RPBE bands of a bulk crystal, in VASP (2 atoms): 96 s on 16 vCPUs (Intel Xeon).", "PBEsol bands with spin–orbit coupling of a bulk crystal, in VASP (2 atoms): 427 s on 16 vCPUs (Intel Xeon).", "PBEsol relaxation of a film, in VASP, 2 runs (10 atoms): 141 to 586 s each on 16 vCPUs (AMD EPYC, Intel Xeon).", "r²SCAN relaxation of a film, in VASP (10 atoms): 599 s on 16 vCPUs (AMD EPYC).", "r²SCAN single point of a film, in VASP, 2 runs (10 atoms): 268 to 426 s each on 16 vCPUs (AMD EPYC).", "r²SCAN bands of a film, in VASP (10 atoms): 2,237 s on 16 vCPUs (Intel Xeon).", "r²SCAN single point of a bulk crystal, in VASP (2 atoms): 93 s on 16 vCPUs (AMD EPYC).", "PBEsol bands of a film, in VASP (10 atoms): 1,136 s on 16 vCPUs (Intel Xeon).", "PBEsol single point of a bulk crystal, in VASP (2 atoms): 36 s on 16 vCPUs (AMD EPYC).", "RPBE bands of a film, in VASP (10 atoms): 1,085 s on 16 vCPUs (Intel Xeon).", "RPBE single point of a bulk crystal, in VASP (2 atoms): 34 s on 16 vCPUs (Intel Xeon).", "PBEsol bands with spin–orbit coupling of a film, in VASP (10 atoms): 4,741 s on 16 vCPUs (Intel Xeon)."]}